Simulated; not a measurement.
{"formula": "YF3", "space_group": "Pnma", "property": "point defect", "of": {"defect": "Ca on Y's site"}, "method": {"name": "HSE06 supercell at one k-point, with the atoms relaxed from where r²SCAN left them after a search in PBEsol, and corrected for its size, with r²SCAN's changes of energy in a larger supercell of 192 atoms", "program": "VASP 6.6.1, with our DFT code for the band gap and the permittivities, and pydefect 0.10.1 for the correction", "known_error": "Only two deep acceptors' levels were checked, which were 0.06 and 0.13 eV deeper than measured; it binds localised holes less deeply than our study in r²SCAN, by up to 2 eV in the widest gaps; those tests had no larger supercell and no relaxation in the hybrid."}, "notes": ["Charges from +1 to −1 were calculated, in a supercell of 96 atoms whose images lie 10.3 Å apart. There, at one mean-value k-point, away from Γ, VASP relaxed 22 defect structures with PBEsol, and then, with r²SCAN, the best at each charge that the defect held. A relaxation stops, often at its first step in the second functional, once it is predicted to gain under 4 meV more in the first or 8 meV in the second, and that gain is counted. One that runs out of steps may have up to 50 meV left. The size correction (after Kumagai and Oba) uses a static permittivity of 9.2 to 14.1 by axis.", "VASP then relaxed the perfect cell and four of the defect's structures in HSE06, on the same lattice. The perfect cell's atoms moved by up to 0.02 Å, which gained 0.03 eV, and the defect's structures were given the same moves beforehand. The valence-band top is the perfect cell's highest level, moved by r²SCAN's step from its k-point to the true top. The gap of 10.25 eV is HSE06's by our DFT code on r²SCAN's structure, less the 0.01 eV by which relaxing narrowed it at the cell's k-point.", "Only the nearest neighbours are listed, so longer bonds may be left out.", "The remaining notes are on the crystal's structure and ground state.", "The gap of a halide in r²SCAN is typically 25 to 35% too narrow, by our tests."], "caution": "Some of these results are doubtful; see the notes after them.", "values": {"host_band_gap_eV": 10.25, "stable_charges": [0, -1], "further_charges_may_be_stable": true, "transition_levels": [{"charges": "0/-1", "above_valence_band_eV": 1.03, "below_conduction_band_eV": 9.21}], "capture_of_a_carrier": {"charge_before": 0, "captures": "electron", "zero_phonon_line_eV": 9.21, "relaxation_energy_eV": 2.98, "mean_phonon_energy_meV": 58, "huang_rhys_factor": 51.8, "classical_barrier_to_nonradiative_capture_eV": 3.25, "emission_peak_if_radiative_eV": 6.23, "emission_width_at_300_K_eV": 1.09}}, "structure": {"cell": {"a": 6.378, "b": 6.862, "c": 4.375}, "sites": [["Y", "4c", 0.1311, 0.25, 0.0621], ["F", "4c", 0.4775, 0.25, 0.912], ["F", "8d", 0.1653, 0.5632, 0.8798]], "relaxed_in": "r²SCAN", "starting_structure": "a measured one from the Crystallography Open Database"}, "ground_state": {"method": "r²SCAN", "program": "our DFT code", "energy_above_hull_meV_per_atom": 0, "magnetic_order": "none"}, "notes_on_the_results": {"notes": ["With r²SCAN, VASP also relaxed the states that are stable or nearly so in a larger supercell, of 192 atoms whose images lie 13.7 Å apart, and corrected them likewise. That changed their energies by +0.03 eV at 0 and +0.02 eV at −1. HSE06 wasn't run in that cell, and its energies at those charges are given the same changes.", "As the Fermi level rises through the gap, the defect's charge goes from 0 to −1. (0/−1) lies 1.03 eV above the valence-band top and 9.21 eV below the conduction-band bottom. No positive state was found to be stable in the gap (but no starting structure put a second hole into the first one's distortion).", "Counting from the valence-band top, the study from r²SCAN's energies, in HSE06's gap of 10.26 eV on r²SCAN's structure, has (0/−1) at 2.19 eV. That study's energy at a charge of 0 isn't plain r²SCAN's, whose self-interaction tends to spread a carrier. The trapped hole's energy is taken from its orbital, as calculated in the same structure without that carrier.", "At a charge of −1, it has 9 F at 2.35 to 2.69 Å, where Y had 9 F at 2.28 to 2.52 Å. At a charge of 0, with one unpaired electron and 95% of the atoms' spin on two F, it has 9 F at 2.23 to 2.68 Å, where Y had 9 F at 2.28 to 2.52 Å.", "At a charge of +1 and 0 the run of a structure that isn't among the stable ones in r²SCAN didn't finish soundly, and is left out.", "The defect's own relaxation in HSE06 gained 0.02 eV at 0 and 0.00 eV at −1. With self-interaction taken out, the study in r²SCAN traps a hole 2.19 eV from the valence-band top, at a charge of 0. Methods can differ by half an eV or more on such a carrier, even on one structure.", "At a charge of 0 the defect can capture an electron from the conduction-band bottom, which frees 9.21 eV. The atoms then move, by 4.0 amu^½ Å in mass-weighted distance, and give 2.98 eV to phonons, so the emission peaks at 6.23 eV. Of that relaxation, 0.56 eV is the correction for the cell's size, mostly for the ions' polarisation beyond it. The motion and its forces are only those within the cell. By the forces that set off that motion, the phonons' mean energy is 58 meV, and so the Huang–Rhys factor is 52. That makes the band 0.98 eV wide at half its height in the cold, and 1.09 eV at 300 K. The two states' parabolas cross 3.3 eV up, which is the classical barrier to capture without light. Any error in HSE06's gap passes into these energies. Stiff modes rule the phonons' mean energy, so the Huang–Rhys factor is a lower bound. In our one test, HSE06 put the emission of C in GaN 0.6 eV too low.", "At a charge of +1 at least one starting structure didn't settle, or rearranged the whole cell, and is left out.", "HSE06 often makes so wide a gap too narrow, by a few tenths of an eV or, in the widest, by over 2 eV, so levels may lie further from one edge or both than is given, and one just inside the true gap may be missed."]}, "run_times": {"this_property": ["Our DFT code, r²SCAN single point (16 atoms, 48 k-points): 14 s on 4 vCPUs (Intel Xeon).", "Our DFT code, HSE06 single point with band energies (16 atoms, 45 k-points, bands at 8 k-points): 62 s on 16 vCPUs (AMD EPYC).", "Our DFT code, r²SCAN single point with band energies (16 atoms, 108 k-points, bands at 4 k-points): 7 s on 4 vCPUs (AMD EPYC).", "Our DFT code, r²SCAN DFPT Γ-point phonons, permittivity and Born charges with their ground state (16 atoms, 48 k-points, further k-points of its own for the field's response): 24 s on 16 vCPUs (AMD EPYC).", "pydefect, finite-size charge corrections, 33 runs: 2 to 5 s each on 4 vCPUs, summing to 88 s.", "Its runs, timed or not, include those on the perfect crystal, and the semilocal search for the defect's structures."]}}